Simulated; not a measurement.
{"film": "amorphous In–Ga oxide (In:Ga = 1:1)", "defect": "none", "method": "Plane-wave PAW DFT in VASP 6.6.1, with the potentials In_d, Ga_d_GW, Zn, O and H, at 450 eV, in a periodic amorphous cell of about 72 metal atoms, made self-consistent at the one k-point (¼, ¼, ¼). Each run begins with a rough one in PBEsol, which in a charged cell gives a BRMIX warning, as it starts from neutral atoms. Every run is a single point at a structure that r²SCAN relaxed in our DFT code, in a cell that a learned potential had quenched. r²SCAN and LAK are meta-GGAs, and HSE06 is a screened hybrid. A quadrupole coupling, as NMR sees it, is C_Q = eQV_zz/h, where V_zz is the largest principal value in size of the electric field gradient at the nucleus, with the atoms at rest and no spin. η is that tensor's asymmetry, from 0 to 1, and near 1 the sign of C_Q means little. Q is 2.85783 for ²H, −25.58 for ¹⁷O, 772 for ¹¹⁵In, 107 for ⁷¹Ga and 122 for ⁶⁷Zn, in mb (Pyykkö, Mol. Phys. 116, 1328, 2018), the last good to 8%. The cores are frozen, so their polarisation is left out. Semicore r²SCAN frees the s and p shells under the metals' d shells, with their _sv_GW potentials at 520 eV. In, Ga and Zn count as bonded to O within 2.65, 2.35 and 2.5 Å, and to H within 2.45, 2.2 and 2.25, and H to O within 1.3.", "film's_making": "The film is modelled by 8 cubic, periodic and stoichiometric cells of 180 atoms, with no surface and no hydrogen of their own. A learned potential cooled each from a melt, at 10 K/ps from 1,900 to 700 K, at no pressure. r²SCAN relaxed the cells to zero pressure, though a cube keeps a shear stress of about 1 GPa, and aged them: it put a vacancy (neutral, and +2) or a proton at each O, or a hydride beside each metal atom, relaxed, undid that and relaxed again, and kept any form that was over 0.04 eV lower with no O–O or metal–metal bond. A wider search can still find lower ones. A sputtered or ALD film isn't made so, and its structure may differ.", "known_errors": "Against PySCF's r²SCAN with all electrons in 11 small molecules, the gradients at In, Ga and Zn were on average 10 to 12% too small with the usual potentials, and 2 to 4% with semicore ones, which free the next s and p shells. With either they were about 4% too small at O, and 3% too large at H. In four cells of amorphous InGaZnO₄, semicore potentials raised In's by 10%, Ga's by 9% and Zn's by 4%. No value here is corrected for that. In five defects' cells with the usual potentials, a cutoff of 600 eV or four k-points moved an element's in r²SCAN by under 1% on average. No larger cell was tried, and no second code has repeated a film.", "lab_check": "Against seven measured couplings of Zn, Ga and O in crystalline oxides and hydroxides, r²SCAN's median miss was 20%, which misses our bar of 15%, LAK's 20% and HSE06's 18%. r²SCAN's were 20 to 26% too small at three Ga, 43% at the one Zn, and up to 17% too large at three O. With semicore potentials, which we tried afterwards, its median miss was 18%. We found none at In or H, or in a film.", "series": "Quadrupole couplings: perfect cells of amorphous In–Ga oxide (In:Ga = 1:1)", "cell": {"name": "cell 2", "atoms": "In36 Ga36 O108", "side_Å": 13.21, "film's_density_g/cm³": 6.02}, "¹¹⁵In": {"columns": "the atom (and its neighbours), its shortest and longest bonds in Å, C_Q in MHz in r²SCAN, LAK, HSE06 and semicore r²SCAN, and η in r²SCAN", "rows": ["0 (6 O) 2.07 2.30 -269 -266 -284 -286 0.48", "1 (6 O) 2.07 2.51 264 261 276 266 0.29", "2 (5 O) 2.04 2.32 -261 -258 -276 -275 0.91", "3 (6 O) 2.05 2.39 -319 -317 -337 -329 0.54", "4 (6 O) 2.02 2.44 -237 -234 -249 -243 0.46", "5 (5 O) 2.08 2.26 185 183 194 209 0.56", "6 (5 O) 2.02 2.25 337 331 354 364 0.94", "7 (6 O) 2.16 2.33 43 42 47 50 0.28", "8 (6 O) 2.06 2.40 251 250 263 257 0.76", "9 (5 O) 2.08 2.31 -159 -158 -168 -165 0.52", "10 (6 O) 2.17 2.30 190 189 201 215 0.35", "11 (5 O) 2.05 2.20 -144 -143 -150 -147 0.61", "12 (5 O) 2.08 2.23 -225 -221 -240 -235 0.57", "13 (5 O) 2.05 2.29 -255 -252 -270 286 0.99", "14 (6 O) 2.11 2.24 -106 -105 -111 -110 0.22", "15 (6 O) 2.12 2.39 191 188 199 226 0.94", "16 (6 O) 2.10 2.32 176 172 185 191 0.86", "17 (6 O) 2.07 2.59 -243 -241 -257 -269 0.75", "18 (5 O) 2.04 2.24 -222 -220 -235 -249 0.55", "19 (6 O) 2.06 2.39 -233 -232 -244 -237 0.45", "20 (6 O) 2.10 2.31 209 206 221 230 0.49", "21 (6 O) 2.07 2.45 -233 -231 -245 -244 0.47", "22 (6 O) 2.08 2.58 310 307 327 342 0.34", "23 (5 O) 2.03 2.27 208 205 -218 234 0.99", "24 (5 O) 2.09 2.31 -223 -221 -236 -242 0.14", "25 (5 O) 2.07 2.20 163 161 170 185 0.62", "26 (6 O) 2.13 2.58 -172 -170 -183 -188 0.43", "27 (6 O) 2.03 2.36 -256 -253 -270 -271 0.98", "28 (6 O) 2.06 2.30 -204 -204 -215 -221 0.79", "29 (5 O) 2.06 2.30 -308 -305 -326 -344 0.69", "30 (6 O) 2.04 2.40 -349 -347 -367 -373 0.42", "31 (6 O) 2.07 2.27 -196 -194 -206 -209 0.62", "32 (6 O) 2.07 2.57 -220 -219 -233 -234 0.98", "33 (6 O) 2.07 2.52 150 149 158 167 0.09", "34 (6 O) 2.06 2.43 -211 -210 -221 -216 0.63", "35 (5 O) 2.10 2.15 -154 -154 -161 -164 0.05"], "mean_size_of_C_Q_MHz": {"all": {"r²SCAN": 219, "LAK": 217, "HSE06": 230, "semicore r²SCAN": 235}, "the 13 with 5 O": {"r²SCAN": 219, "LAK": 216, "HSE06": 231, "semicore r²SCAN": 238}, "the 23 with 6 O": {"r²SCAN": 219, "LAK": 217, "HSE06": 230, "semicore r²SCAN": 234}}}, "⁷¹Ga": {"columns": "the atom (and its neighbours), its shortest and longest bonds in Å, C_Q in MHz in r²SCAN, LAK, HSE06 and semicore r²SCAN, and η in r²SCAN", "rows": ["36 (5 O) 1.85 2.35 -23.3 -23.5 -24.3 -25.8 0.24", "37 (5 O) 1.83 2.22 15.1 15.5 15.5 15.9 0.78", "38 (5 O) 1.82 2.17 -13.1 -13.2 -13.5 -13.9 0.75", "39 (5 O) 1.85 2.11 15.2 15.5 15.9 16.2 0.60", "40 (4 O) 1.81 1.91 -19.5 -19.7 -20.5 -21.6 0.80", "41 (4 O) 1.81 1.86 -13.3 -13.3 -13.8 -14.7 0.59", "42 (5 O) 1.85 2.18 -21.5 -21.7 -22.4 -23.1 0.90", "43 (5 O) 1.82 2.31 -24.5 -24.6 -25.5 -26.9 0.41", "44 (5 O) 1.88 2.16 -9.8 -9.8 -10.2 -10.3 0.48", "45 (4 O) 1.81 1.89 21.4 21.4 22.3 23.2 0.43", "46 (6 O) 1.91 2.12 7.6 7.6 7.8 8.4 0.35", "47 (5 O) 1.84 2.10 -15.9 -16.2 -16.6 -17.2 0.95", "48 (5 O) 1.89 2.12 -14.6 -14.8 -15.2 -16.0 0.73", "49 (5 O) 1.85 2.34 13.5 13.7 13.9 14.1 0.86", "50 (4 O) 1.80 1.93 -21.9 -22.1 -22.9 -23.9 0.99", "51 (4 O) 1.81 1.90 26.9 26.7 27.6 29.7 0.96", "52 (5 O) 1.85 2.01 -16.1 -16.2 -16.7 -17.4 0.79", "53 (4 O) 1.81 1.89 -26.0 -26.0 -27.3 -28.1 0.62", "54 (5 O) 1.83 2.12 -24.2 -24.5 -25.3 -26.3 0.43", "55 (5 O) 1.83 1.98 21.1 21.1 21.6 22.8 0.89", "56 (5 O) 1.86 2.00 19.3 19.4 19.9 21.1 0.33", "57 (4 O) 1.79 1.83 12.4 12.5 12.9 12.9 0.31", "58 (4 O) 1.84 1.91 12.4 12.5 12.9 13.8 0.65", "59 (5 O) 1.87 2.00 30.1 30.3 31.0 32.8 0.24", "60 (4 O) 1.86 1.90 -10.1 -10.1 -10.6 -11.2 0.66", "61 (5 O) 1.90 1.99 14.0 14.0 14.3 15.1 0.68", "62 (5 O) 1.86 2.01 9.3 9.2 9.4 9.7 0.53", "63 (5 O) 1.82 2.22 -23.0 -23.2 -24.0 -24.3 0.94", "64 (4 O) 1.81 1.88 14.8 14.9 15.3 16.2 0.46", "65 (4 O) 1.84 1.89 10.6 10.6 10.9 11.1 0.27", "66 (4 O) 1.82 1.92 18.0 18.2 18.7 19.7 0.11", "67 (5 O) 1.84 2.06 24.3 24.5 25.4 26.3 0.08", "68 (4 O) 1.79 1.93 21.9 21.9 22.8 23.6 0.27", "69 (4 O) 1.83 1.88 14.1 14.1 14.8 15.3 0.39", "70 (4 O) 1.81 1.86 11.2 11.1 11.7 11.8 0.23", "71 (4 O) 1.83 1.91 -19.8 -19.9 -20.7 -21.4 0.48"], "mean_size_of_C_Q_MHz": {"all": {"r²SCAN": 17.5, "LAK": 17.6, "HSE06": 18.2, "semicore r²SCAN": 18.9}, "the 16 with 4 O": {"r²SCAN": 17.1, "LAK": 17.2, "HSE06": 17.9, "semicore r²SCAN": 18.6}, "the 19 with 5 O": {"r²SCAN": 18.3, "LAK": 18.5, "HSE06": 19.0, "semicore r²SCAN": 19.8}}}, "¹⁷O": {"columns": "the atom (and its neighbours), its shortest and longest bonds in Å, C_Q in MHz in r²SCAN, LAK, HSE06 and semicore r²SCAN, and η in r²SCAN", "rows": ["72 (In3Ga) 1.94 2.44 3.62 3.43 3.75 3.60 0.88", "73 (Ga3) 1.86 1.95 6.12 5.81 6.26 6.13 0.32", "74 (In3Ga) 1.93 2.43 -4.14 -4.01 -4.24 -4.13 0.41", "75 (InGa3) 1.88 2.27 -2.81 -2.72 -2.85 -2.82 0.25", "76 (In3Ga) 2.00 2.40 3.11 2.95 3.22 3.10 0.82", "77 (In2Ga) 1.84 2.14 4.66 4.35 4.87 4.66 0.48", "78 (InGa2) 1.82 2.19 4.93 4.61 5.12 4.94 0.28", "79 (In2Ga2) 1.85 2.34 4.02 3.87 4.19 4.01 0.57", "80 (InGa2) 1.81 2.30 6.22 5.87 6.39 6.24 0.34", "81 (In2Ga) 1.81 2.14 5.23 4.94 5.41 5.22 0.40", "82 (In3Ga) 1.93 2.39 -1.37 -1.33 -1.41 -1.37 0.60", "83 (In2Ga) 1.89 2.10 4.12 3.79 4.37 4.13 0.18", "84 (Ga3) 1.83 1.88 5.98 5.54 6.20 5.99 0.31", "85 (Ga3) 1.83 1.94 5.43 5.15 5.59 5.46 0.32", "86 (In2Ga) 1.81 2.13 5.17 4.67 5.45 5.16 0.33", "87 (In3) 2.03 2.07 5.29 4.77 5.63 5.28 0.12", "88 (In2Ga) 1.88 2.16 4.02 3.78 4.18 4.02 0.20", "89 (In2Ga) 1.86 2.17 5.48 5.18 5.66 5.48 0.07", "90 (In2Ga) 1.79 2.11 4.44 3.93 4.74 4.45 0.76", "91 (In2Ga2) 1.90 2.45 -3.11 -2.99 -3.20 -3.11 0.58", "92 (InGa2) 1.82 2.20 4.26 4.04 4.40 4.27 0.75", "93 (In2Ga2) 1.96 2.31 -0.69 -0.63 -0.72 -0.70 0.26", "94 (In3) 2.04 2.18 5.28 -4.73 5.66 5.28 0.95", "95 (InGa2) 1.83 2.07 5.72 5.37 5.92 5.71 0.18", "96 (In3Ga) 1.91 2.35 -3.42 -3.27 -3.53 -3.44 0.64", "97 (InGa3) 1.86 2.17 -3.49 -3.33 -3.60 -3.49 0.44", "98 (InGa2) 1.91 2.15 5.86 5.49 6.11 5.86 0.55", "99 (In2Ga) 1.83 2.16 -2.65 -2.51 -2.77 -2.66 0.71", "100 (Ga3) 1.90 1.96 4.33 3.96 4.58 4.34 0.35", "101 (In2Ga) 1.84 2.20 6.47 5.99 6.75 6.47 0.35", "102 (InGa2) 1.88 2.14 4.65 4.31 4.89 4.65 0.42", "103 (In2Ga) 1.81 2.17 3.95 3.57 4.24 3.95 0.59", "104 (In3) 2.04 2.08 5.95 5.55 6.22 5.95 0.87", "105 (In2Ga2) 1.89 2.51 -3.11 -2.99 -3.15 -3.11 0.83", "106 (In2Ga) 1.82 2.22 4.89 4.58 5.12 4.89 0.48", "107 (Ga3) 1.85 1.91 5.94 5.54 6.17 5.95 0.21", "108 (In2Ga2) 1.86 2.31 2.66 2.54 2.79 2.67 0.62", "109 (In2Ga2) 1.94 2.25 2.36 2.41 2.29 2.37 0.83", "110 (In3Ga) 2.11 2.22 3.67 3.40 3.86 3.67 0.41", "111 (In2Ga) 1.82 2.14 5.73 5.40 5.91 5.73 0.35", "112 (In3Ga) 1.86 2.31 -1.76 -1.68 -1.80 -1.77 0.50", "113 (In2Ga) 1.85 2.13 5.37 4.96 5.65 5.36 0.22", "114 (In3Ga) 1.84 2.36 2.70 2.56 2.78 2.71 0.66", "115 (In2Ga) 1.82 2.21 4.09 3.75 4.31 4.08 0.41", "116 (In2Ga) 1.84 2.20 4.81 4.50 5.03 4.82 0.59", "117 (InGa2) 1.83 2.27 4.17 3.87 4.35 4.19 0.70", "118 (Ga3) 1.81 1.94 5.84 5.45 6.03 5.86 0.24", "119 (In2Ga2) 1.98 2.10 -1.79 -1.75 -1.80 -1.78 0.74", "120 (In2Ga) 1.80 2.18 5.72 5.31 5.97 5.72 0.90", "121 (InGa2) 1.81 2.23 4.87 4.48 5.12 4.89 0.58", "122 (In3) 2.07 2.08 5.38 4.96 5.68 5.37 0.13", "123 (In2Ga) 1.88 2.19 5.54 5.20 5.78 5.55 0.34", "124 (InGa2) 1.81 2.24 4.96 4.61 5.17 4.98 0.88", "125 (In2Ga2) 1.89 2.15 1.43 1.46 1.33 1.45 0.51", "126 (In2Ga) 1.88 2.15 5.32 4.90 5.61 5.33 0.56", "127 (InGa2) 1.85 2.15 3.47 3.21 3.61 3.46 0.77", "128 (In2Ga) 1.84 2.23 4.17 -3.92 4.39 4.17 1.00", "129 (Ga3) 1.87 2.18 6.61 6.26 6.81 6.63 0.42", "130 (Ga3) 1.86 1.97 4.95 4.71 5.09 4.95 0.30", "131 (In3Ga) 2.11 2.20 -2.53 -2.34 -2.68 -2.52 0.12", "132 (In2Ga) 1.84 2.14 -4.58 -4.37 -4.74 -4.59 0.93", "133 (InGa2) 1.88 2.18 4.56 4.28 4.77 4.58 0.47", "134 (In2Ga) 1.85 2.09 -4.58 -4.42 -4.72 -4.58 0.93", "135 (In3Ga) 2.12 2.22 3.07 2.84 3.25 3.08 0.58", "136 (In2Ga) 1.87 2.12 3.89 3.57 4.12 3.89 0.21", "137 (InGa3) 1.87 2.30 3.39 3.34 3.37 3.38 0.80", "138 (In2Ga2) 1.83 2.58 3.82 3.65 3.91 3.82 0.28", "139 (InGa2) 1.81 2.32 -3.85 -3.65 -3.97 -3.86 0.79", "140 (In2Ga) 1.91 2.12 5.91 5.43 6.22 5.91 0.22", "141 (In2Ga2) 2.00 2.21 2.45 2.36 2.52 2.46 0.98", "142 (Ga3) 1.88 1.98 5.46 5.20 5.64 5.47 0.55", "143 (In2Ga2) 1.88 2.23 -1.83 -1.76 -1.89 -1.84 0.63", "144 (In2Ga2) 1.88 2.31 -2.82 -2.68 -2.91 -2.83 0.59", "145 (In2Ga) 1.83 2.20 4.73 4.33 5.00 4.74 0.17", "146 (In2Ga2) 1.86 2.52 4.36 4.09 4.54 4.37 0.22", "147 (In3Ga) 1.88 2.40 -2.16 -1.94 -2.30 -2.16 0.82", "148 (In2Ga) 1.89 2.21 2.88 2.64 3.05 2.87 0.82", "149 (In2Ga2) 1.85 2.35 -2.04 -1.93 -2.12 -2.04 0.31", "150 (In2Ga) 1.83 2.13 5.55 5.17 5.77 5.55 0.24", "151 (In2Ga) 1.85 2.22 2.87 2.65 2.93 2.86 0.93", "152 (In3) 2.07 2.28 4.01 3.69 4.30 4.00 0.44", "153 (In2Ga) 1.86 2.07 5.44 5.03 5.69 5.44 0.23", "154 (InGa2) 1.85 2.11 4.85 4.45 5.11 4.87 0.52", "155 (In2Ga2) 1.83 2.17 2.30 2.16 2.40 2.30 0.89", "156 (In2Ga) 1.86 2.22 5.22 4.88 5.47 5.23 0.12", "157 (In2Ga2) 1.90 2.39 3.45 3.31 3.55 3.46 0.25", "158 (In3Ga) 1.91 2.27 -0.95 -0.97 -0.91 -0.96 0.42", "159 (In3Ga) 1.86 2.59 3.19 2.99 3.37 3.20 0.71", "160 (In3Ga) 1.93 2.57 -2.75 -2.60 -2.86 -2.77 0.75", "161 (In2Ga2) 1.94 2.34 2.15 2.03 2.23 2.15 0.83", "162 (In2Ga2) 1.91 2.31 -2.57 -2.44 -2.66 -2.58 0.94", "163 (In3Ga) 2.09 2.32 -1.79 -1.79 -1.76 -1.79 0.72", "164 (In3Ga) 1.82 2.39 -1.58 1.55 -1.60 -1.58 0.99", "165 (InGa2) 1.82 2.21 4.44 4.11 4.64 4.45 0.69", "166 (In3Ga) 1.87 2.52 2.57 2.39 2.73 2.58 0.93", "167 (In2Ga) 1.85 2.19 -5.22 -4.89 -5.43 -5.21 0.52", "168 (In2Ga2) 1.90 2.15 1.70 1.66 1.75 1.71 0.71", "169 (In3Ga) 1.95 2.39 3.00 2.77 3.14 3.00 0.85", "170 (In2Ga) 1.81 2.21 4.26 3.85 4.53 4.27 0.40", "171 (InGa2) 1.79 2.06 4.91 4.55 5.12 4.92 0.24", "172 (In2Ga2) 1.89 2.30 1.68 1.57 1.78 1.67 0.79", "173 (In2Ga) 1.82 2.16 5.12 4.79 5.34 5.12 0.36", "174 (In2Ga) 1.90 2.06 5.77 5.32 6.06 5.77 0.42", "175 (In3Ga) 2.08 2.16 2.29 2.26 2.29 2.28 0.04", "176 (InGa3) 1.85 2.58 -4.32 -4.08 -4.49 -4.33 0.84", "177 (In2Ga) 1.90 2.14 6.07 5.61 6.33 6.07 0.22", "178 (InGa2) 1.83 2.23 6.55 6.20 6.74 6.56 0.30", "179 (In3Ga) 2.12 2.27 -2.42 -2.21 -2.61 -2.42 0.86"], "mean_size_of_C_Q_MHz": {"all": {"r²SCAN": 4.03, "LAK": 3.77, "HSE06": 4.19, "semicore r²SCAN": 4.03}, "the 64 with 3 metals": {"r²SCAN": 4.98, "LAK": 4.63, "HSE06": 5.2, "semicore r²SCAN": 4.99}, "the 44 with 4 metals": {"r²SCAN": 2.65, "LAK": 2.52, "HSE06": 2.73, "semicore r²SCAN": 2.65}}}, "run_times": ["r²SCAN ground state, with core levels and field gradients, in VASP (180 atoms): 407 s on 16 vCPUs (AMD EPYC).", "LAK ground state, with core levels and field gradients, in VASP (180 atoms): 753 s on 16 vCPUs (Intel Xeon).", "HSE06 ground state, with core levels and field gradients, in VASP (180 atoms): 3,453 s on 16 vCPUs (Intel Xeon).", "semicore r²SCAN ground state, with core levels and field gradients, in VASP (180 atoms): 2,837 s on 16 vCPUs (AMD EPYC)."]}